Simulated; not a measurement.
{"formula": "Rb2Np(PO4)2", "space_group": "P-3", "property": "refractive index and optical absorption", "method": {"name": "r²SCAN by independent particles, moved to HSE06's gap, without excitons, local fields, phonons or spin–orbit coupling", "program": "dft", "known_error": "We have no test on magnets, and in our tests on 54 other crystals with direct gaps over 1.2 eV, it missed the refractive index measured below the gap by 3% on average."}, "notes": ["Spin–orbit coupling, which is left out, splits a partly filled f shell, and may change the gap and this spectrum markedly.", "The onsets share the error of HSE06's gap. We have no test on such magnets, and in our tests on four magnetic dioxides of actinides HSE06 missed the measured gap by 0.3 eV on average.", "The remaining notes are on the crystal's structure and ground state.", "A partly filled 5f shell has several states in r²SCAN, and a calculation can end in one that is up to 0.1 eV per atom above the lowest, with another gap and another ranking of the magnetic orders.", "The ground state's moments on neptunium are the spins alone, without the orbital moments that spin–orbit coupling brings. The real moments on neptunium, and their order, may be quite different, or they may vanish.", "r²SCAN puts the filled 5f levels of neptunium too high and the empty ones too low, so the real gap may be much wider than r²SCAN's, as it was by 1.5 to 2 eV in our tests of three dioxides.", "With spin–orbit coupling a gap in r²SCAN is usually too narrow, so it needn't be nearer the real one than the gap without.", "r²SCAN can choose the wrong magnetic order, or give one to a crystal that really has none."], "caution": "Some of these results are doubtful; see the notes after them.", "structure": {"cell": {"a": 5.327, "c": 9.593}, "sites": [["Rb", "2d", "1/3", "2/3", 0.3543], ["Np", "1a", 0, 0, 0], ["P", "2d", "1/3", "2/3", 0.8044], ["O", "2d", "1/3", "2/3", 0.6467], ["O", "6g", 0.0866, 0.3733, 0.8608]], "relaxed_in": "r²SCAN", "starting_structure": "a guess, made by putting other elements into another crystal's structure, and relaxing or resizing it with learned potentials"}, "values": {"refractive_index_at_long_wavelengths": 1.59, "electronic_permittivity": 2.51, "refractive_index_at_589_nm": 1.6, "birefringence_at_long_wavelengths": 0.002, "birefringence_at_589_nm": 0.001, "abbe_number": 53, "onset_of_direct_absorption_at_1_per_μm_eV": 4.18, "onset_above_band_gap_eV": 0.14, "onset_of_direct_absorption_at_10_per_μm_eV": 5.62, "direct_absorption_at_589_nm_per_μm": 0, "efficiency_of_an_ideal_solar_cell_0.5_μm_thick_by_direct_absorption_percent": 0.0}, "ground_state": {"method": "r²SCAN", "program": "dft", "energy_above_hull_meV_per_atom": 0, "magnetic_order": "antiferromagnetic", "kind_of_order_is_decided_in_this_method": false}, "notes_on_the_results": {"notes": ["Every transition is moved up by 2.04 eV, which makes the least direct gap 4.04 eV, as in HSE06. That is also its band gap, to within 0.02 eV.", "The transition across r²SCAN's least direct gap is forbidden or nearly so: its Kane energy 2|p|²/m is under 0.01 eV. No transition at that point up to 3.0 eV higher has a mean Kane energy of 1 eV.", "Some polarisation reaches 1 per μm at 4.16 eV, but from 4.37 to 5.11 eV none does, and only at 5.55 eV do they all. By axis, it is first reached at 4.17 eV across c and 5.55 eV along c. In between, the strongest absorption falls back to 0.00 per μm, at 4.62 eV.", "Up to 11 eV, the mean ε₂, smoothed by 0.1 eV, has 5 peaks, of which the lowest in energy and the most prominent are 0.87 at 5.7 eV, 0.87 at 6.3 eV, 1.3 at 7.3 eV and 1.9 at 7.9 eV.", "The shift exceeds the gap that it corrects, so the strength of the absorption near the edge is uncertain. Where that absorption is strong, the index is uncertain too, even at long wavelengths. In a magnet one shift for all transitions is crude, and those within an ion's own shell, which colour many such crystals, are missing. With Np, spin–orbit coupling could lower the edge by anything from almost nothing to about 1.2 eV, and no value from this spectrum is corrected for that. If p, d or f levels of Np form a band edge, spin–orbit coupling mixes them, which can brighten a weak or forbidden transition, though not one that parity forbids, and can shrink the spread between polarisations. r²SCAN misplaces the f levels of Np, so the transitions from or to them are unreliable.", "The order of its spins splits polarisations that the given structure makes alike, so the spread of the onsets is unsure, and the birefringence may owe something to that order.", "A weaker band lies below the main absorption, and the onset at 1 per μm may be either's.", "The remaining notes are on the crystal's structure and ground state.", "The magnetic order is undecided, since the states that were compared may fill their orbitals differently."]}, "run_times": {"this_property": ["HSE06 single point with band energies, 2 runs (26 atoms, 16 k-points, bands at 4 k-points, spin-polarised): 12 to 22 min each on 16 vCPUs (AMD EPYC).", "PBEsol+U single point, with its SCF unconverged (26 atoms, 6 k-points, spin-polarised): 38 s on 4 vCPUs (AMD EPYC).", "PBEsol+U single point, 2 runs (26 atoms, 6 k-points, spin-polarised): 9 s to 1.7 min each on 4 vCPUs (AMD EPYC).", "PBEsol+U search for the lowest filling of the orbitals (26 atoms, 6 k-points, spin-polarised, light settings): 1.9 min on 4 vCPUs (AMD EPYC).", "r²SCAN single point with independent-particle optics, 2 runs (26 atoms, 80 k-points, spin-polarised): 88 s (1 k-point for the optics, 64 empty bands) and 22 min (117 empty bands, k·p interpolation between the k-points) on 16 vCPUs (AMD EPYC).", "Together these used 15 vCPU-hours."]}}